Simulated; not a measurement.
{"formula": "Cs2Li2BaI6", "space_group": "C2/m", "property": "orbital make-up of the electronic states", "method": {"name": "r²SCAN+rVV10, with Löwdin's projections of the states", "program": "our DFT code", "known_error": "In our tests on 61 crystals, our DFT code and VASP agreed within 0.05 eV on a centre and 1 point on a share nine times in ten, but another choice of orbitals often changes a share by 10 to 60% of itself, and typically moves a centre by 0.1 eV, or by 0.3 for an early metal's d and 0.7 for a metal's p."}, "notes": ["Our DFT code projects the states on free atoms' orbitals, made orthogonal by Löwdin's method, and our own script averages over energy, so counts and shares are approximate.", "A shell's centre is the mean energy of the middle 80% of its filled states, over all its element's atoms, and its marks are the means around their 10% and 90% points. Its count includes its share of the bonds, so a formally empty shell has one too.", "Energies are from the valence-band top, and states are counted down to −17 eV. A shell may have gaps between its marks, so its centre is a mean and needn't be a level. Weight in a distant band can pull a mark far out, and the centre too.", "The shares of the highest filled and the lowest empty state are means over any states that are degenerate with them. Those within 0.3 eV can differ, since a flatter band nearby can outweigh that state.", "The empty d shell of Ba is projected on for the shares, and not for the counts.", "The empty d shell of Cs isn't projected on, so the other atoms' shares take in part of that weight.", "The d shell of Ba is wide enough to take in part of the neighbours' states, so its weight in the filled states can be too high.", "These states are calculated without spin–orbit coupling, which would split Ba 5p, Cs 5p and I 5p.", "The remaining notes are on the crystal's structure and ground state.", "The gap of a halide in r²SCAN+rVV10 is typically 25 to 35% too narrow, by our tests.", "With spin–orbit coupling a gap in r²SCAN+rVV10 is usually too narrow, so it needn't be nearer the real one than the gap without."], "caution": "Some of these results are doubtful; see the notes after them.", "values": {"filled_shells": {"Cs 5p": {"electrons_per_atom": 6.0, "centre_eV": -7.17, "lower_mark_eV": -7.2, "upper_mark_eV": -7.1}, "Ba 5p": {"electrons_per_atom": 6.0, "centre_eV": -11.98, "lower_mark_eV": -12.2, "upper_mark_eV": -10.8}, "I 5p": {"electrons_per_atom": 5.7, "centre_eV": -0.84, "lower_mark_eV": -1.6, "upper_mark_eV": -0.3}}, "shares_within_0.3_eV_of_the_valence_band_top_percent": {"I 5p": 98, "Ba 5d": 1, "the rest": 1}, "shares_within_0.3_eV_of_the_conduction_band_bottom_percent": {"Ba 5d": 21, "I 5p": 4, "the rest": 75}, "shares_of_the_highest_filled_state_percent": {"I 5p": 99, "the rest": 1}, "shares_of_the_lowest_empty_state_percent": {"Ba 5d": 12, "I 5p": 1, "the rest": 87}}, "structure": {"cell": {"a": 14.897, "b": 8.669, "c": 9.155, "beta": 117.01}, "sites": [["Cs", "4i", 0.2178, 0, 0.6913], ["Li", "4i", 0.4484, 0, 0.2698], ["Ba", "2a", 0, 0, 0], ["I", "4i", 0.2519, 0, 0.1318], ["I", "8j", 0.0595, 0.2515, 0.3177]], "relaxed_in": "r²SCAN+rVV10", "starting_structure": "a calculated one from the Alexandria database"}, "ground_state": {"method": "r²SCAN+rVV10", "program": "our DFT code", "energy_above_hull_meV_per_atom": 88, "magnetic_order": "none"}, "notes_on_the_results": {"notes": ["The highest energy at which Cs 5p holds most of the states is −7.09 eV, and the next band begins 5.05 eV above that. The highest energy at which Ba 5p holds most of the states is −12.04 eV, and the next band begins 0.85 eV above that.", "The rest of the states lies in shells that aren't named, such as most elements' outer s, or in no orbital, as between the atoms. At the conduction-band bottom it is so large that the named shells are a poor description. Most metals' empty p shells aren't projected on, so their neighbours' counts and shares take in part of that weight."]}, "run_times": {"this_property": ["Our DFT code, r²SCAN+rVV10 single point with density of states, 2 runs (11 atoms, 48 k-points, 448-point k-mesh for the density of states): 76 to 83 s each on 16 vCPUs (Intel Xeon).", "Of these, the runs added for the analysis of the shells (methods run: r²SCAN+rVV10) used 20 vCPU-minutes.", "Of these, the runs added for the analysis of the band edges (methods run: r²SCAN+rVV10) used 22 vCPU-minutes.", "A calculation may also rest on runs that weren't added for it."]}}